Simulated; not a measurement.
{"step": "cyclo[CCHCHCHCHCH]* → cyclo[CCCHCHCHCH]* + H*", "face": "Pt(111)", "about": "Part of a network of reactions for the thermal atomic layer deposition of Pt on itself. The slab was cut from the crystal at rev-vdW-DF2's lattice (a = 3.954 Å), and is 6.8 Å thick, with its lowest 50% of atoms held. In rev-vdW-DF2's tests of this slab with Cl, CO and an adatom, a finer k-mesh than the energies' moved an energy of adsorption by up to 0.02 eV (1.5%), a wider cell (where the site was the same) by 0.03 eV (1.7%), and more held layers by 0.04 eV (2.7%), where the percentages are of those energies' mean size.", "method": "Plane-wave PAW DFT in our DFT code. rev-vdW-DF2 made the structures and vibrations, from starts that learned potentials proposed, and r²SCAN+rVV10, optB88-vdW and RPBE are single points on those structures. optB88-vdW is close kin to rev-vdW-DF2, so their agreement shows little, and RPBE has no dispersion, so it binds large fragments too weakly. A star marks what is adsorbed. Each fragment is alone in its cell on a clean face, where a film that grows is crowded and rough. Energies are electronic, with no zero-point energy unless they say so. The slab is Pt76, with its lowest 38 atoms held, in a cell of 1.29 nm² by 25 Å, with a dipole correction. Its k-mesh is 2×2 shifted for structures and 3×3 shifted for energies, which are extrapolated from a Gaussian smearing of 0.2 eV. Each energy had a search for lower electronic states. rev-vdW-DF2's also tested for a magnet, and the other methods have spin only where it found one. Wavenumbers are with the slab held still, so by the reduced mass the stretch of a bond to one of its atoms is too low, by up to about half where that atom is much the lighter. Reactants and products are each at their lowest found, and apart, from runs that aren't among those timed here. Atoms count as bonded within 1.22 times the sum of their covalent radii plus 0.1 Å, and hollows of different stacking aren't told apart.", "search": "The learned potential PET-MAD began 18 scans and 40 guesses with the bonds half made, and refined the lowest, which it also tried at 24 other places. Another learned potential climbed from 32 copies of the lowest tops. DFT tried 4 of the lowest paths, and a lower one may exist. Moves between sites and conformers are taken to be faster than the step. One calculator jumped between all these structures, which is the likely cause of any warning on its trajectory's energy.", "known_errors": ["Against 15 barriers of small molecules on Ru, Rh, Ir and NiAl, derived from measurements (three are those of functionals that match molecular beams, one of them RPBE), the mean absolute error was 0.41 eV (46% of the mean size) in rev-vdW-DF2, 0.50 (55%) in r²SCAN+rVV10, 0.35 (39%) in optB88-vdW and 0.16 (18%) in RPBE. On average rev-vdW-DF2 put the 7 from the gas 0.56 eV (77%) too low, the 5 splittings on the surface 0.29 eV (31%) too low and the 3 recombinations 0.28 eV (22%) too high. In rev-vdW-DF2, 29 differences between them of over 0.2 eV (0.87 on average) were 58% off, and 86% had the right sign. So rev-vdW-DF2 missed our pass mark (0.2 eV and 25%, with differences under 50% off and 85% right in sign). RPBE met it. Trends between faces are barely tested. No measured case had a halogen, a precursor or a large ligand, or was on Mo or a silicide.", "A random 162 steps were searched again on PET-MAD alone, about three times as hard and from another seed. In rev-vdW-DF2 its top was over 0.1 eV lower (about 14% of a typical barrier) in 24, and that much higher in 11. Only 10 of the lower ones were converged saddles that lead to the products, and those were at most 0.5 eV lower.", "As a test of the program alone, VASP made r²SCAN+rVV10 single points on the same structures for 1099 steps of smaller fragments without spin. Its barriers differed from our DFT code's by a mean 0.004 eV (0.6% of their mean size), and by at most 0.03."], "outcome": "The top is a saddle that was converged on DFT's forces, with a negative curvature along its mode. DFT relaxations from its two sides gave the structures before and after it. Those could stop at 0.05 eV/Å, so either may be a shelf and no true minimum.", "top_above_the_reactants_eV": {"rev-vdW-DF2": 0.84, "r²SCAN+rVV10": 1.04, "optB88-vdW": 0.72, "RPBE": 0.32, "range": "0.72 eV, 99% of their mean size (0.32 eV without RPBE)"}, "reaction_energy_eV": {"rev-vdW-DF2": 0.05, "r²SCAN+rVV10": 0.18, "optB88-vdW": -0.06, "RPBE": -0.48, "range": "0.66 eV, 343% of their mean size (0.24 eV without RPBE)", "signs": "differ"}, "rates": {"about": "By transition-state theory, at kT/h over the highest in free energy of the top and the two sides, with no tunnelling, diffusion or count of equivalent paths. Where two fragments meet, a constant is per site, and is to be multiplied by both coverages. The adsorbate's atoms vibrate harmonically on a rigid slab, with imaginary modes and those under 50 cm⁻¹ raised to that, which understates the entropy of what is loosely bound.", "°C": [200, 300, 400], "forward": {"rev-vdW-DF2_zero_point_change_to_the_top_eV": -0.13, "rev-vdW-DF2_prefactor_over_the_top_at_300_°C_per_s": "2.1e+14", "log10_rate_constant_per_s": {"rev-vdW-DF2": [6.6, 8.1, 9.1], "r²SCAN+rVV10": [4.6, 6.4, 7.7], "optB88-vdW": [7.9, 9.2, 10.0], "RPBE": [12.2, 12.7, 13.0], "range": [7.6, 6.3, 5.3], "range_without_RPBE": [3.3, 2.8, 2.3]}}, "backward": {"rev-vdW-DF2_zero_point_change_to_the_top_eV": 0.02, "rev-vdW-DF2_prefactor_over_the_top_at_300_°C_per_s": "1.1e+13", "log10_rate_constant_per_s": {"rev-vdW-DF2": [4.4, 5.9, 7.0], "r²SCAN+rVV10": [3.7, 5.3, 6.5], "optB88-vdW": [4.5, 6.0, 7.1], "RPBE": [4.2, 5.8, 6.9], "range": [0.8, 0.7, 0.6], "range_without_RPBE": [0.8, 0.7, 0.6]}}}, "in_rev-vdW-DF2": {"apart": {"cyclo[CCHCHCHCHCH]*": "C to 1 Pt (×6)", "cyclo[CCCHCHCHCH]*": "C to 2 Pt (×2)", "H*": "H to 3 Pt"}, "along_the_path": {"before": {"eV_against_the_top_on_the_structures_mesh": -0.64, "parting_C10–H11_Å": 1.1, "bonded": "C to 1 Pt (×3)"}, "top": {"eV_against_the_top_on_the_structures_mesh": 0.0, "parting_C10–H11_Å": 1.45, "bonded": "C to 2 Pt (×2); H to 1 Pt"}, "after": {"eV_against_the_top_on_the_structures_mesh": -0.66, "parting_C10–H11_Å": 2.84, "bonded": "C to 2 Pt (×2); H to 2 Pt"}}, "at_the_top": {"bonds_to_the_slab_Å": {"C1–Pt(s)": [2.01, 2.37], "C10–Pt(s)": [2.12, 2.42], "H11–Pt(s)": [1.64]}, "own_bonds_Å": {"C1–C2": 1.42, "C2–C4": 1.39, "C4–C6": 1.41, "C6–C8": 1.39, "C1–C10": 1.43, "C8–C10": 1.42}, "bader_charge_e": 0.04, "bader_charges_e": {"C1": -0.12, "C2": 0.0, "C4": -0.0, "C6": 0.0, "C8": 0.01, "C10": -0.15}, "work_function_eV": {"clean": 5.95, "with_it": 5.04}, "d_band_centre_of_the_bonded_atoms_when_clean_eV": -2.18, "largest_move_of_a_slab_atom_Å": 0.18, "wavenumbers_cm-1": "617i 53 66 124 184 244 286 396 433 585 623 634 669 714 822 921 952 960 983 1015 1100 1151 1194 1305 1376 1382 1495 1528 1899 3075 3083 3092 3102", "structure_Å": "C1 0.00 0.00 1.71; C2 -0.95 0.02 2.77; H3 -1.83 -0.63 2.72; C4 -0.75 0.87 3.85; H5 -1.49 0.88 4.66; C6 0.37 1.72 3.91; H7 0.49 2.39 4.77; C8 1.32 1.72 2.91; H9 2.21 2.35 2.97; C10 1.15 0.84 1.81; H11 2.43 0.17 1.70; Pt(s) -0.02 -1.20 0.10; Pt(s) -0.33 1.68 0.08; Pt(s) 2.39 0.57 0.12"}}, "run_times": ["a search for a fragment's poses with the learned potential PET-MAD (87 atoms): 575 s on 16 vCPUs (Intel Xeon).", "a search for a step's saddles with the learned potential PET-MAD (87 atoms): 1,013 s on 16 vCPUs (AMD EPYC).", "rev-vdW-DF2 search for a saddle and its ends in our DFT code, with the learned potential PET-MAD choosing the steps, 2 runs (87 atoms): 1,265 to 1,779 s each on 16 vCPUs (AMD EPYC, Intel Xeon).", "rev-vdW-DF2 relaxation of a slab in our DFT code (76 atoms): 85 s on 16 vCPUs (Intel Xeon).", "rev-vdW-DF2 single point on a slab in our DFT code, with a search for lower electronic states, 3 runs (76 to 87 atoms): 26 to 923 s each on 16 vCPUs (AMD EPYC).", "r²SCAN+rVV10 single point on a slab in our DFT code, with a search for lower electronic states, 2 runs (76 to 87 atoms): 201 to 288 s each on 16 vCPUs (AMD EPYC).", "optB88-vdW single point on a slab in our DFT code, with a search for lower electronic states, 2 runs (76 to 87 atoms): 103 to 106 s each on 16 vCPUs (AMD EPYC).", "RPBE single point on a slab in our DFT code, with a search for lower electronic states, 2 runs (76 to 87 atoms): 88 to 91 s each on 16 vCPUs (AMD EPYC, Intel Xeon).", "searches for saddles and their ends with a learned potential, and not DFT (87 atoms): 17 s on one shared H100.", "rev-vdW-DF2 force constants of an adsorbate by finite differences in our DFT code, 2 runs (87 atoms): 734 to 984 s each on 16 vCPUs (AMD EPYC)."]}